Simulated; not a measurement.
{"formula": "FeSO4·2H2O", "space_group": "Pccn", "property": "altermagnetism and spin splitting", "method": {"name": "r²SCAN+U (U = 2.5 eV on Fe)", "program": "dft", "known_error": "Its classing of a given order agreed with a second analysis for all 137 antiferromagnets in our tests, and r²SCAN overstated the largest splitting by 40% in the one metal that we set against photoemission (Yang et al., arXiv:2405.12575)."}, "notes": ["These values belong to the calculated collinear order, which may well not be the real one, and another order would have others.", "In the calculated order, spins are opposed in all of the Fe–Fe pairs at 5.19 Å and in none at 5.32 Å. The real crystal's pattern can be another.", "The remaining notes are on the crystal's structure and ground state.", "In our tests on oxides, the gap in r²SCAN with a U missed measured ones by 0.5 eV on average, and was about as often too wide as too narrow.", "r²SCAN+U can choose the wrong magnetic order, or give one to a crystal that really has none."], "caution": "Some of these results are doubtful; see the notes after them.", "values": {"is_altermagnet": true, "largest_spin_moment_within_a_sphere_μB": 3.49, "wave_type": "d", "mean_splitting_in_the_top_1_eV_of_filled_states_eV": 0.002, "mean_splitting_in_the_bottom_1_eV_of_empty_states_eV": 0.003, "largest_splitting_in_those_filled_states_eV": 0.008, "is_clearly_below_other_sorts_of_order": false, "best_other_order_less_best_altermagnet_meV_per_magnetic_atom": 0.1}, "structure": {"cell": {"a": 5.879, "b": 8.548, "c": 8.866}, "sites": [["Fe", "4a", 0, 0, 0], ["H", "8e", 0.0865, 0.6467, 0.0028], ["H", "8e", 0.1358, 0.5937, 0.1699], ["S", "4c", 0.25, 0.25, 0.2318], ["O", "8e", 0.0508, 0.2071, 0.1359], ["O", "8e", 0.1896, 0.1137, 0.8251], ["O", "8e", 0.1894, 0.5879, 0.0671]], "relaxed_in": "r²SCAN+U (U = 2.5 eV on Fe)", "starting_structure": "a calculated one from the Materials Cloud three-dimensional crystals database, as copied in the data set Massive Atomic Diversity"}, "ground_state": {"method": "r²SCAN+U", "program": "dft", "energy_above_hull_meV_per_atom": 21, "magnetic_order": "antiferromagnetic"}, "notes_on_the_results": {"notes": ["It is an altermagnet, of d-wave type. No translation or inversion takes one spin's atoms to the other's, but a twofold rotation does. So the two spins' bands are split, with a sign that changes across two surfaces through Γ. Of the orders that were searched, the best that isn't an altermagnet lies within 0.5 meV per Fe of it, which is too close to rank. That compares the best order of each sort on the structure and k-points of the search's rougher runs, and so leaves out what each gains by relaxing. An order that alternates from cell to cell is no altermagnet. For each of the 7 distinct ways to double the cell, the one that is most like this order was also run, with no atom moved from this order's own relaxed structure. The lowest of those, which alternates across the (100) planes, lies within 0.5 meV per Fe of it, which is too close to rank. The energy that is given for the best other order counts the lowest of the doubled cells too.", "The splittings leave out spin–orbit coupling, and are between each band and the same band of the other spin at its k-point. A mean splitting is over a mesh of 251 k-points that is skewed to keep off the planes where symmetry allows no splitting. The largest splitting found in the top 1 eV of the filled states is 0.008 eV, between −0.01 and 0.00 eV from the valence top, at a point near k = (0, 0.25, 0.25). Bands are paired in order of energy, which understates a splitting where they cross. Here k is in the reciprocal axes of the conventional cell."]}, "run_times": {"this_property": ["r²SCAN+U single point with band energies (48 atoms, 90 k-points, bands at 125 k-points, spin-polarised): 56 s on 16 vCPUs (AMD EPYC).", "r²SCAN+U single point, 8 runs (spin-polarised): from 30 s (48 atoms, 64 k-points) to 62 s (96 atoms, 32 k-points) on 16 vCPUs (AMD EPYC), summing to 6.4 min.", "Together these used 2.0 vCPU-hours."]}}